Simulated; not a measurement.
{"formula": "CaIrZn", "space_group": "Imma", "property": "orbital make-up of the electronic states", "method": {"name": "r²SCAN, with Löwdin's projections of the states", "program": "our DFT code", "known_error": "In our tests on 61 crystals, our DFT code and VASP agreed within 0.05 eV on a centre and 1 point on a share nine times in ten, but another choice of orbitals often changes a share by 10 to 60% of itself, and typically moves a centre by 0.1 eV, or by 0.3 for an early metal's d and 0.7 for a metal's p."}, "notes": ["Our DFT code projects the states on free atoms' orbitals, made orthogonal by Löwdin's method, and our own script averages over energy, so counts and shares are approximate.", "A shell's centre is the mean energy of the middle 80% of its filled states, over all its element's atoms, and its marks are the means around their 10% and 90% points. Its count includes its share of the bonds, so a formally empty shell has one too.", "In our tests against measurement (in arXiv:1505.05245 and arXiv:2007.11150), r²SCAN put the d states of Zn and Cd 1.6 to 3.2 eV too high.", "Energies are from the Fermi level, and states are counted down to −12 eV, or −17 for Zn 3d. A shell may have gaps between its marks, so its centre is a mean and needn't be a level. Weight in a distant band can pull a mark far out, and the centre too.", "Densities of states are of both spins, and are converged to about 5%, except beside narrow peaks and in dips. Those at the Fermi level are averaged over about 0.1 eV, so beside a steep edge they take in its tail.", "The rest of the states lies in shells that aren't named, such as most elements' outer s, or in no orbital, as between the atoms. Most metals' empty p shells aren't projected on, so their neighbours' counts and shares take in part of that weight.", "The empty d shell of Ca is projected on for the shares, and not for the counts.", "The d shell of Ca is wide enough to take in part of the neighbours' states, so its weight at the Fermi level can be too high.", "These states are calculated without spin–orbit coupling, which would split Ir 5d."], "structure": {"cell": {"a": 5.238, "b": 5.608, "c": 7.283}, "sites": [["Ca", "4e", 0, 0.25, 0.6338], ["Ir", "4a", 0, 0, 0], ["Zn", "4c", 0.25, 0.25, 0.25]], "relaxed_in": "r²SCAN", "starting_structure": "a calculated one from the Alexandria database"}, "values": {"filled_shells": {"Ir 5d": {"electrons_per_atom": 8.6, "centre_eV": -2.24, "lower_mark_eV": -3.9, "upper_mark_eV": -0.6}, "Zn 3d": {"electrons_per_atom": 10.0, "centre_eV": -7.36, "lower_mark_eV": -7.7, "upper_mark_eV": -7.0}}, "states_at_the_fermi_level_per_eV_per_atom": 0.62, "mean_states_per_eV_per_atom_in_ranges_from_the_fermi_level": {"−1.5 to 0 eV": 0.6, "−0.3 to 0 eV": 0.87, "0 to 0.3 eV": 0.41, "0 to 1.5 eV": 0.45}, "shares_at_the_fermi_level_percent": {"Ir 5d": 54, "Ca 3d": 16, "Zn 3d": 1, "the rest": 29}, "states_at_the_fermi_level_per_eV_per_atom_of_its_element": {"Ca 3d": 0.29, "Ir 5d": 1.02, "Zn 3d": 0.019}}, "ground_state": {"method": "r²SCAN", "program": "our DFT code", "energy_above_hull_meV_per_atom": 24, "magnetic_order": "none"}, "notes_on_the_results": {"notes": ["Within 1.5 eV of the Fermi level the density of states, per eV and atom and averaged over about 0.1 eV, is highest (0.89) at −0.15 eV. It stays above half of that from −0.68 to +0.08 eV. Within 1.5 eV of the Fermi level it is lowest (0.34) at −0.90 eV."]}, "run_times": {"this_property": ["Our DFT code, r²SCAN single point with density of states, 2 runs (6 atoms, 8×8×8 k-mesh, 16×16×16 k-mesh for the density of states): 17 to 19 s each on 16 vCPUs (AMD EPYC).", "Of these, the runs added for the analysis of the shells (methods run: r²SCAN) used 5.1 vCPU-minutes.", "Of these, the runs added for the analysis of the Fermi level (methods run: r²SCAN) used 4.5 vCPU-minutes.", "A calculation may also rest on runs that weren't added for it."]}}